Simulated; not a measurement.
{"formula": "Ti5Ta2Rh", "space_group": "Fmm2", "property": "optical response and colour of a metal", "method": {"name": "r²SCAN", "program": "dft", "known_error": "In our tests on 21 metals, its reflectance near 633 nm missed the measured one by 4 percentage points in the median, but by 19 to 28 in copper, TiN and AuAl₂, and in an earlier test by 38 in VN."}, "notes": ["The spectrum is that of independent particles, without local fields or spin–orbit coupling. The free electrons' damping isn't calculated, but taken as 0.1 eV. The transitions between bands are smeared by 0.1 eV, and their lifetimes, which would smooth peaks and dips, are left out.", "A reflectance is a flat surface's at normal incidence, and the colour is that of its mirror reflection in daylight. They and ε are means over polarisations. The film is free-standing and has that mean ε, and the sunlight is AM1.5G. The sphere is far smaller than the wavelength, and a value for a range is a mean over photon energy.", "The lowest plasmon is taken as the first energy at which ε₁ rises through zero with an ε₂ under 2, or under 5 if that zero is sharp. The strongest peak of energy loss can lie far higher. Over 8 eV ε₁ often grazes zero, so the plasmon can be many eV wide, and another zero could have counted. Its energy hasn't been tested against measurement."], "values": {"unscreened_plasma_energy_of_free_electrons_eV": 4.27, "least_unscreened_plasma_energy_over_polarisations_eV": 4.04, "polarisation_of_plasmon_and_onset": "none, as they are those of the mean ε", "lowest_plasmon_eV": 14.37, "interband_onset_eV": null, "reflectance_percent": {"450 nm": 53, "550 nm": 60, "633 nm": 57, "650 nm": 58}, "permittivity_at_633_nm": {"ε1": -1.8, "ε2": 23}, "interband_ε2": {"0.5 eV": 92, "0.75 eV": 73, "1 eV": 51, "1.25 eV": 40, "1.5 eV": 30, "2 eV": 24, "3 eV": 16, "5 eV": 9.9}, "plasmonic_quality_−ε1/ε2_at_633_nm": 0.08, "colour_CIELAB": {"L*": 81, "a*": -3, "b*": 5, "C*": 6}, "sunlight_absorbed_by_an_opaque_piece_percent": 36, "daylight_through_a_10_nm_film_percent": 19, "width_of_hyperbolic_range_eV": 0.0, "absorption_of_a_small_sphere_in_water_um2_per_um3": {"400 to 700 nm": 14, "700 to 1350 nm": 4.1}, "mean_interband_ε2_from_800_to_2500_nm": 55}, "structure": {"cell": {"a": 6.464, "b": 8.964, "c": 9.154}, "sites": [["Ti", "4a", 0, 0, 0], ["Ti", "8b", 0.25, 0.25, 0.0317], ["Ti", "8d", 0.2383, 0, 0.2722], ["Ta", "8c", 0, 0.2365, 0.7868], ["Rh", "4a", 0, 0, 0.5258]], "relaxed_in": "r²SCAN", "starting_structure": "a calculated one from the Alexandria database"}, "ground_state": {"method": "r²SCAN", "program": "dft", "energy_above_hull_meV_per_atom": 122, "magnetic_order": "none"}, "notes_on_the_results": {"notes": ["The free electrons' plasma energy is 4.27 eV (4.3 along a, 4.0 along b and 4.4 along c). The mean ε₁ first rises through zero at 3.17 eV, but with an ε₂ of 16 that is too damped to count as a plasmon. The lowest zero that is sharp, or has little loss, is the plasmon at 14.37 eV.", "The mean ε₂ of the transitions between bands is already over 1 at 0.3 eV, the lowest energy that is looked at, so no onset is given. A clear window, in which it stays under 1 just above the plasmon, is looked for only where the plasmon lies under 5 eV.", "At 633 nm, depending on the polarisation, it reflects 59% along a, 57% along b and 56% along c, a contrast of 3 points.", "The absorption of a small sphere of it in water has no strong, clear peak between 0.5 and 5 eV, but rises to 51 μm² per μm³ by 5 eV. The sphere's plasmon needs ε₁ near −3.5 and a small ε₂.", "From 2.93 eV to 3.57 eV, ε₁ is negative for one polarisation and positive for another. But to count as hyperbolic it has to be larger in size than ε₂ in both, and no such range is 0.05 eV wide. Within that stretch it comes nearest at 3.36 eV, where ε is −2.5 + 17i along a, 2.2 + 16i along b and 1.0 + 17i along c."]}, "run_times": {"this_property": ["r²SCAN single point with independent-particle optics (8 atoms, 8×8×8 k-mesh, 134 bands, k·p interpolation between the k-points): 3.2 min on 4 vCPUs (Intel Xeon)."]}}